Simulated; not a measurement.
{"formula": "CaAuAl", "space_group": "P4/nmm", "property": "relaxed structure and formation energy", "method": {"name": "r²SCAN", "program": "our DFT code", "known_error": "On alloys and other crystals with few anions or none in our tests, it missed measured formation enthalpies by 0.05 eV per atom and volumes by 1.5% on average. Its competing phases and elements may have used any of our builds. Put on one zero, their energies agreed within 0.13 meV per atom in nine of ten, but about one magnetic run in fifty ended in another state."}, "notes": ["A learned potential took the relaxation's first steps, and DFT finished it. No distortion of lower symmetry was looked for, except any that an order of spins or orbitals brings, so the crystal may be unstable against one.", "The values with spin–orbit coupling rest on a further run, with no atom moved. All the others leave it out. In our tests on six compounds, our DFT code and VASP differed by 0.01 eV per atom on average in the coupling's effect on the formation energy.", "The hull is built from a list of measured and predicted phases of these elements, in the same method. Most of those were relaxed by a learned potential and then loosely by DFT, which in a few left the potential's cell as it was.", "In our tests the cohesive energies of 22 transition metals missed by 0.4 eV per atom on average, and a compound carries its elements' errors in proportion.", "The states at the Fermi level are averaged over about 0.1 eV.", "The formation energy is relative to fcc Ca, fcc Au and fcc Al."], "values": {"formation_energy_eV_per_atom": -0.713, "energy_above_hull_meV_per_atom": 38, "cohesive_energy_eV_per_atom": 3.75, "band_gap_eV": 0.0, "states_at_fermi_level_per_eV_per_atom": 0.48, "unenhanced_sommerfeld_coefficient_mJ_per_K2_per_mol_of_atoms": 1.13, "density_g_per_cm3": 6.6, "volume_Å3_per_atom": 22.14, "magnetic_order": "none", "formation_energy_with_spin_orbit_eV_per_atom": -0.744, "band_gap_with_spin_orbit_eV": 0.0, "states_at_fermi_level_with_spin_orbit_per_eV_per_atom": 0.47, "dimensions_of_bonding": 3, "is_polar": false, "nearest_neighbours_Å": {"Au–Al": 2.61, "Ca–Au": 3.15}, "neighbours": {"Ca": "5 Au (1 at 3.15 and 4 at 3.23 Å), 4 Al at 3.28 Å and 4 Ca at 3.74 Å", "Au": "4 Al at 2.61 Å and 5 Ca (1 at 3.15 and 4 at 3.23 Å)", "Al": "4 Au at 2.61 Å, 4 Al at 3.07 Å and 4 Ca at 3.28 Å [distorted cuboctahedron]"}, "lowest_mixture_of_other_formulas": [{"formula": "Ca3Au4Al4", "space_group": "Immm", "share_of_atoms": 0.611, "formation_energy_eV_per_atom": -0.736, "structure_is_from": "Alexandria"}, {"formula": "Ca2AuAl3", "space_group": "P6_3/mmc", "share_of_atoms": 0.222, "formation_energy_eV_per_atom": -0.547, "structure_is_from": "Alexandria"}, {"formula": "Ca5Au4", "space_group": "P2_1/c", "share_of_atoms": 0.167, "formation_energy_eV_per_atom": -0.795, "structure_is_from": "the Materials Project"}], "energy_above_that_mixture_meV_per_atom": -9}, "structure": {"origin_choice": 2, "cell": {"a": 4.341, "c": 7.052}, "sites": [["Ca", "2c", 0.25, 0.25, 0.3479], ["Au", "2c", 0.25, 0.25, 0.795], ["Al", "2a", 0.75, 0.25, 0]], "relaxed_in": "r²SCAN", "before_relaxation": {"source": "a calculated one from the Alexandria database", "space_group": "P4/nmm", "origin_choice": 2, "cell": {"a": 4.331, "c": 7.198}, "sites": [["Ca", "2c", 0.25, 0.25, 0.3473], ["Au", "2c", 0.25, 0.25, 0.7901], ["Al", "2a", 0.75, 0.25, 0]]}}, "notes_on_the_results": {"notes": ["The crystal lies 38 meV per atom above another structure of this formula, one from the Materials Project in space group Pnma. That structure has a formation energy of −0.752 eV per atom and 21.3 Å³ per atom, and is listed with 12 atoms in its primitive cell. On its own mesh of k-points, that structure's gap is zero in r²SCAN. The Materials Project or the COD lists a sample in that space group.", "No lower state came from starting with parallel or opposed spins."]}, "run_times": {"relaxation_and_ground_state": ["The learned potential PET-MAD, first guess at the structure, which DFT may not use (6 atoms): 12 s on 4 vCPUs (AMD EPYC).", "Our DFT code, r²SCAN single point, 10 runs: from 5 s (6 atoms, 640 k-points) to 15 s (6 atoms, 256 k-points, spin-polarised, light settings) on 4 vCPUs, summing to 1.7 min.", "Our DFT code, r²SCAN single point (12 atoms, 128 k-points, spin-polarised, light settings): 12 s on 16 vCPUs (Intel Xeon).", "Our DFT code, r²SCAN relaxation (6 atoms, 294 k-points, 6 steps): 20 s on 4 vCPUs (Intel Xeon).", "Our DFT code, r²SCAN relaxation (6 atoms, 640 k-points, 5 steps): 11 s on 16 vCPUs (Intel Xeon).", "Our DFT code, r²SCAN single point with band energies (6 atoms, 384 k-points, bands at 160 k-points): 12 s on 4 vCPUs (Intel Xeon).", "Our DFT code, r²SCAN single point with density of states (6 atoms, 128 k-points, 1,024-point k-mesh for the density of states): 14 s on 4 vCPUs (Intel Xeon).", "Our DFT code, r²SCAN+SOC single point with density of states (6 atoms, 128 k-points, 1,024-point k-mesh for the density of states): 16 s on 16 vCPUs (Intel Xeon).", "Together these used 21 vCPU-minutes."]}}